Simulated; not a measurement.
{"material": "amorphous Al₂SiO₅", "defect": "interstitial N", "method": "These results are calculated by density functional theory, in the hybrid HSE06 unless a key names another functional. The film is modelled by 6 periodic cells, with no surface, which were chosen from 8 for a low energy, a wide gap and few dangling bonds. First the learned potential PET-MAD-S 1.6 quenched them from the melt at about 70 K/ps, with springs to keep hot anions from pairing. r²SCAN then aged each by keeping whichever of over 100 local disturbances lowered it, and r²SCAN+rVV10 relaxed it to zero stress. Plain r²SCAN then relaxed its atoms once more. Each site is a random hollow of a cell. The film only relaxes about the defect, and isn't melted or annealed with it, so an impurity that was there during growth may be bonded otherwise. The search can move the defect by a bond or more, and to another place at each charge. Our plane-wave PAW DFT code relaxed each charge at fixed volume and spin, first in r²SCAN (500 eV) from distorted starts and from the neighbouring charges' structures, and then in HSE06 (450 eV) from the best of those, at the k-point (¼, ¼, ¼), with Γ too for the band edges. Spin–orbit coupling and zero-point motion are left out. Charged cells have Kumagai and Oba's correction, and vertical levels that of Gake et al., both in our own code, with the film's dielectric constants from perturbation theory in r²SCAN, at Γ in one to three of its cells.", "known_error": "In our tests, mostly on vacancies, H and main-group guests in oxides and nitrides, a site's thermodynamic level in HSE06 moved by 0.05 eV in VASP at the same structures (root mean square), by 0.2 in a cell four times as large, and by 0.2 with 60% more starts, which moved a mean of six sites by 0.1. Most hardly moved, and a few by 1 eV or more. Those starts moved HSE06's vertical levels by 0.4 eV, and formation energies in both HSE06 and r²SCAN by 0.2, apart from two sites in Si₃N₄. Where we compared them, HSE06's gaps of such cells lay from about 1.5 eV under measured ones (SiO₂ and AlN) to about 1 over (Nb₂O₅), so whether a level near an edge is in a real film's gap isn't settled.", "check_against_measurements": "In HSE06, eleven vertical levels in amorphous oxides were 0.9 eV from measured absorption, photoemission and detrapping energies (root mean square), which misses our bar of 0.6, though an absorption also has the attraction that these leave out. The error in a change was 1.2 eV, against 2.1 for predicting none. HSE06's thermodynamic levels in two silicate glasses failed against redox potentials in melts: under 80% of pairs were in order, and changes were worse than predicting none. A melt compensates each charge and these cells don't, and the errors follow the defect's charge, by about 1 eV for each unit.", "warnings": ["Some of these results are doubtful; see the notes after them."], "definitions": "A level is the Fermi level at which two relaxed charges are equal in energy, whatever barrier lies between them. A vertical level keeps the atoms of its first charge, and has no attraction between electron and hole. Each method's edges are its own highest filled and lowest empty levels of the same cell with nothing added. They can be tail states, and they and the film's own traps can lie on the miscoordinated atoms that a fast quench leaves. U is the level at which a charge gains an electron less that at which it loses one. It is given only at sites where every carrier is on or beside the defect, so its mean needn't be the difference of the mean levels. A carrier counts as spread if under about half of it lies in a sphere of 15 atoms' volume. So small a cell can't hold a shallow, hydrogen-like state. A state with no unpaired electron is spin-restricted. Each method has its own state of each charge, which is the lowest that it found, except that one with a spread carrier has to be 0.7 eV lower to count, and one with a carrier trapped elsewhere 0.5 eV. Charges that weren't tried can be lower, as the film itself can trap further carriers. A bond is any contact within 0.45 Å of the covalent radii's sum that no third atom bridges at over 80°. Formation energies have the Fermi level at the method's own valence edge, and exchange atoms with N₂ molecules. They leave out what the glass itself gained, where undoing the defect shows a gain. An atom's spin or share is that in its Voronoi cell.", "charges_tried": ["+1", "0", "−1", "−2"], "charges_left_out_as_too_large_for_the_cell": ["−3"], "site": "3 of 6", "place_angstrom": [8.64, 8.46, 11.1], "the_host_cells_atoms_by_number_of_bonds_in_r2scan": {"Al": {"4": 16, "5": 12}, "O": {"2": 29, "3": 41}, "Si": {"4": 13, "5": 1}}, "structure_before_relaxing_made_from_the_r2scan_host": {"lattice_angstrom": [[10.836, -0.052, -0.068], [-0.042, 11.033, 0.379], [-0.039, 0.373, 11.604]], "positions_angstrom": {"Al1": [4.49, 10.91, 2.69], "Al2": [7.6, 1.71, 7.31], "Al3": [3.92, 1.87, 10.89], "Al4": [9.33, 0.58, 4.63], "Al5": [1.07, 10.72, 7.01], "Al6": [8.08, 1.33, 10.91], "Al7": [3.64, 9.95, 5.71], "Al8": [3.08, 2.95, 3.03], "Al9": [7.51, 7.66, 7.08], "Al10": [2.18, 7.51, 7.16], "Al11": [1.83, 11.22, 3.83], "Al12": [6.96, 8.62, 1.97], "Al13": [2.19, 4.21, 10.55], "Al14": [5.76, 9.87, 7.3], "Al15": [10.49, 7.97, 8.12], "Al16": [3.35, 7.99, 3.95], "Al17": [9.15, 9.67, 6.65], "Al18": [6.52, 4.99, 7.15], "Al19": [3.69, 4.76, 7.68], "Al20": [0.63, 6.58, 3.05], "Al21": [6.01, 3.89, 3.07], "Al22": [1.27, 1.67, 9.15], "Al23": [0.73, 4.82, 7.98], "Al24": [4.48, 9.98, 11.96], "Al25": [3.67, 1.08, 7.48], "Al26": [9.79, 9.84, 0.86], "Al27": [8.98, 8.54, 3.68], "Al28": [6.01, 0.95, 4.86], "O29": [10.24, 7.44, 3.68], "O30": [5.06, 4.54, 6.18], "O31": [5.78, 8.12, 7.89], "O32": [2.93, 9.26, 12.14], "O33": [4.68, 3.32, 11.36], "O34": [6.28, 11.39, 8.22], "O35": [3.66, 9.77, 3.82], "O36": [6.63, 1.58, 10.04], "O37": [5.32, 7.27, 10.34], "O38": [10.09, 2.98, 1.81], "O39": [1.07, 9.0, 7.48], "O40": [0.77, 4.08, 6.37], "O41": [5.44, 10.29, 5.57], "O42": [0.46, 4.22, 11.29], "O43": [1.55, 10.29, 2.42], "O44": [3.02, 5.22, 11.67], "O45": [6.98, 7.52, 0.69], "O46": [7.69, 6.14, 8.09], "O47": [8.68, 1.22, 3.03], "O48": [7.25, 7.9, 3.64], "O49": [4.18, 0.28, 0.52], "O50": [7.74, 1.16, 5.55], "O51": [2.31, 2.41, 10.42], "O52": [10.23, 0.45, 0.96], "O53": [0.27, 0.42, 9.72], "O54": [9.72, 9.72, 8.47], "O55": [9.01, 9.88, 4.8], "O56": [10.26, 11.16, 6.45], "O57": [3.3, 7.43, 8.5], "O58": [2.97, 8.24, 5.68], "O59": [4.37, 3.88, 2.26], "O60": [5.69, 5.25, 0.71], "O61": [5.45, 10.11, 10.52], "O62": [1.9, 0.93, 7.68], "O63": [3.3, 1.22, 3.03], "O64": [0.28, 3.15, 8.94], "O65": [5.45, 9.47, 1.87], "O66": [0.24, 5.54, 1.71], "O67": [1.48, 5.52, 4.14], "O68": [8.82, 10.72, 10.93], "O69": [1.76, 3.27, 1.99], "O70": [2.75, 5.69, 6.45], "O71": [9.67, 4.9, 9.25], "O72": [4.7, 1.49, 6.03], "O73": [7.65, 5.92, 10.69], "O74": [6.75, 6.55, 5.87], "O75": [0.23, 9.13, 12.43], "O76": [4.26, 1.16, 9.24], "O77": [7.45, 0.59, 0.84], "O78": [3.0, 3.52, 4.79], "O79": [11.04, 1.0, 3.51], "O80": [6.07, 0.63, 3.05], "O81": [3.57, 3.02, 7.27], "O82": [3.94, 10.32, 7.51], "O83": [6.73, 5.32, 3.59], "O84": [9.31, 7.89, 6.76], "O85": [5.51, 2.81, 4.39], "O86": [8.62, 9.25, 2.06], "O87": [2.08, 10.88, 5.56], "O88": [7.45, 9.45, 6.97], "O89": [6.99, 2.94, 2.04], "O90": [8.87, 1.14, 8.38], "O91": [9.55, 7.43, 9.52], "O92": [2.03, 7.73, 2.71], "O93": [0.68, 6.58, 7.8], "O94": [9.08, 2.73, 10.78], "O95": [2.31, 4.74, 8.9], "O96": [7.19, 3.38, 7.35], "O97": [5.13, 5.57, 8.38], "O98": [4.78, 7.05, 3.93], "Si99": [5.76, 0.45, 9.37], "Si100": [4.46, 3.11, 5.73], "Si101": [4.83, 7.16, 8.81], "Si102": [6.31, 6.68, 4.28], "Si103": [10.15, 1.42, 2.19], "Si104": [8.62, 6.16, 9.44], "Si105": [10.14, 3.61, 10.1], "Si106": [9.62, 10.96, 9.47], "Si107": [6.41, 6.71, 11.4], "Si108": [1.71, 8.96, 1.54], "Si109": [1.9, 4.72, 5.42], "Si110": [0.46, 4.01, 1.42], "Si111": [4.44, 4.26, 0.63], "Si112": [7.24, 1.39, 2.17], "N113": [8.64, 8.46, 11.1]}}, "gap_in_hse06_ev": 5.9, "gap_in_r2scan_ev": 4.75, "levels": [{"charges": "+1/0", "above_valence_edge_in_hse06_ev": 2.02, "below_conduction_edge_in_hse06_ev": 3.88, "above_valence_edge_in_r2scan_ev": 1.21}, {"charges": "0/−1", "above_valence_edge_in_hse06_ev": 2.34, "below_conduction_edge_in_hse06_ev": 3.56, "above_valence_edge_in_r2scan_ev": 1.5}, {"charges": "−1/−2", "above_valence_edge_in_hse06_ev": 3.34, "below_conduction_edge_in_hse06_ev": 2.56, "above_valence_edge_in_r2scan_ev": 2.2}], "vertical_levels": [{"from_charge": "+1", "to_charge": "0", "above_valence_edge_in_hse06_ev": 4.29, "below_conduction_edge_in_hse06_ev": 1.61}, {"from_charge": "0", "to_charge": "+1", "above_valence_edge_in_hse06_ev": -0.3, "below_conduction_edge_in_hse06_ev": 6.2, "notes_on_hse06": ["Here it lies within the valence band."]}, {"from_charge": "0", "to_charge": "−1", "above_valence_edge_in_hse06_ev": 5.35, "below_conduction_edge_in_hse06_ev": 0.55}], "u_by_charge_in_hse06_ev": {"0": 0.32, "−1": 1.0}, "states_in_hse06": [{"charge": "+1", "unpaired_electrons": 2, "carriers": "on or beside the defect", "lowest_of_the_charges_tried_at_fermi_levels": "below 2.02 eV", "formation_energy_in_hse06_ev": 2.2, "formation_energy_in_r2scan_ev": 2.96, "correction_included_in_hse06_ev": 0.33, "bonds_of_the_added_N": "O at 1.22, Si at 1.80 Å", "new_bonds_between_anions": ["O91–N113 at 1.22 Å"], "atoms_with_most_spin": [{"atom": "N113", "spin": 1.15}, {"atom": "O91", "spin": 0.67, "from_the_added_atom_angstrom": 1.2, "bonds": "N at 1.22, Al at 1.96 Å"}], "other_minima": [{"uncorrected_energy_over_this_in_hse06_ev": 0.3, "unpaired_electrons": 2}, {"uncorrected_energy_over_this_in_hse06_ev": 0.38, "unpaired_electrons": 0}], "unpaired_electrons_tried_in_either_method": [0, 2], "starts": {"HSE06": 3, "r²SCAN": 22}, "largest_force_ev_per_angstrom": 0.023, "relaxed_positions_of_atoms_that_moved_over_0.15_angstrom": {"Al13": [2.32, 4.19, 10.62], "Al15": [10.63, 8.03, 8.03], "Al23": [0.93, 4.82, 7.92], "O33": [4.23, 3.54, 11.26], "O37": [5.17, 7.32, 10.37], "O44": [2.78, 5.4, 11.83], "O60": [5.44, 5.39, 0.85], "O64": [0.25, 3.29, 8.89], "O71": [9.53, 4.97, 9.52], "O73": [7.26, 5.73, 10.76], "O91": [10.39, 7.6, 9.93], "Si104": [8.31, 5.97, 9.61], "Si107": [6.2, 6.74, 11.47], "Si111": [4.19, 4.4, 0.74], "N113": [9.19, 7.45, 10.12]}}, {"charge": "0", "unpaired_electrons": 1, "carriers": "on or beside the defect", "lowest_of_the_charges_tried_at_fermi_levels": "above 2.02 eV and below 2.34 eV", "formation_energy_in_hse06_ev": 4.23, "formation_energy_in_r2scan_ev": 4.17, "bonds_of_the_added_N": "O at 1.32, Si at 1.78, Al at 1.92 Å", "new_bonds_between_anions": ["O46–N113 at 1.32 Å"], "atoms_with_most_spin": [{"atom": "N113", "spin": 0.59}, {"atom": "O46", "spin": 0.33, "from_the_added_atom_angstrom": 1.3, "bonds": "N at 1.32, Al at 1.82 Å"}], "other_minima": [{"uncorrected_energy_over_this_in_hse06_ev": 1.0, "unpaired_electrons": 3}, {"uncorrected_energy_over_this_in_hse06_ev": 1.12, "unpaired_electrons": 1, "carriers": "some trapped elsewhere in the film"}], "unpaired_electrons_tried_in_either_method": [1, 3], "starts": {"HSE06": 3, "r²SCAN": 38}, "largest_force_ev_per_angstrom": 0.033, "relaxed_positions_of_atoms_that_moved_over_0.15_angstrom": {"Al2": [7.51, 1.58, 7.25], "Al3": [3.67, 1.75, 10.83], "Al12": [6.78, 8.61, 2.13], "Al13": [2.41, 4.17, 10.6], "Al18": [6.49, 4.84, 7.01], "Al22": [1.08, 1.85, 8.97], "Al23": [0.98, 4.85, 7.88], "O30": [4.99, 4.64, 6.06], "O33": [4.19, 3.36, 11.22], "O38": [10.22, 2.9, 1.77], "O42": [0.65, 4.18, 11.35], "O44": [3.06, 5.42, 11.69], "O45": [6.03, 7.47, 1.1], "O46": [7.94, 5.2, 8.04], "O51": [2.13, 2.36, 10.28], "O52": [10.19, 0.3, 1.03], "O53": [0.23, 0.47, 9.47], "O60": [5.86, 4.99, 0.31], "O62": [1.87, 1.08, 7.58], "O64": [0.13, 3.5, 8.92], "O65": [5.45, 9.68, 1.98], "O71": [9.29, 5.03, 10.31], "O72": [4.61, 1.44, 5.91], "O73": [7.81, 6.99, 11.14], "O81": [3.73, 3.03, 7.28], "O86": [8.5, 9.06, 1.97], "O91": [10.09, 7.5, 9.79], "O94": [9.35, 2.49, 10.74], "O95": [2.46, 4.69, 8.92], "O96": [6.79, 3.12, 7.08], "Si104": [8.88, 6.54, 10.03], "Si105": [10.17, 3.73, 10.29], "Si107": [6.24, 6.87, 11.5], "N113": [7.95, 6.43, 8.52]}}, {"charge": "−1", "unpaired_electrons": 0, "carriers": "on or beside the defect", "lowest_of_the_charges_tried_at_fermi_levels": "above 2.34 eV and below 3.34 eV", "formation_energy_in_hse06_ev": 6.56, "formation_energy_in_r2scan_ev": 5.66, "correction_included_in_hse06_ev": 0.03, "bonds_of_the_added_N": "O at 1.48, Si at 1.75, Al at 1.88, Al at 1.91 Å", "new_bonds_between_anions": ["O46–N113 at 1.48 Å"], "unpaired_electrons_tried_in_either_method": [0, 2], "starts": {"HSE06": 2, "r²SCAN": 27}, "largest_force_ev_per_angstrom": 0.044, "relaxed_positions_of_atoms_that_moved_over_0.15_angstrom": {"Al2": [7.38, 1.5, 7.3], "Al3": [3.86, 1.76, 10.98], "Al4": [9.49, 0.62, 4.59], "Al5": [1.13, 10.86, 7.09], "Al15": [10.52, 8.17, 8.08], "Al16": [3.14, 7.84, 3.94], "Al17": [9.05, 9.81, 6.57], "Al18": [6.51, 5.2, 7.02], "Al20": [0.66, 6.49, 3.35], "Al21": [5.97, 3.82, 3.24], "Al23": [-0.68, 6.47, 5.97], "Al24": [4.43, 9.9, 12.16], "Al25": [3.8, 1.09, 7.58], "Al28": [6.16, 0.83, 4.87], "O29": [10.11, 7.25, 4.14], "O30": [5.09, 4.65, 6.06], "O32": [2.9, 9.14, 12.29], "O33": [4.73, 3.1, 11.54], "O34": [6.44, 10.94, 8.51], "O35": [3.45, 9.77, 3.79], "O37": [5.0, 7.27, 10.39], "O39": [1.12, 9.19, 7.66], "O40": [0.37, 5.25, 5.04], "O43": [1.51, 10.48, 2.27], "O44": [3.05, 5.05, 11.76], "O45": [6.69, 7.47, 0.79], "O46": [8.8, 5.49, 6.7], "O49": [4.11, 0.19, 0.63], "O50": [7.88, 1.01, 5.55], "O53": [0.24, 0.33, 9.41], "O54": [9.44, 9.7, 8.4], "O55": [9.13, 9.91, 4.71], "O60": [5.75, 5.08, 0.52], "O61": [5.49, 10.03, 10.8], "O62": [2.01, 1.1, 7.68], "O65": [5.46, 9.51, 2.03], "O66": [0.33, 5.46, 2.0], "O67": [2.35, 6.15, 3.99], "O69": [1.77, 3.13, 1.93], "O70": [2.63, 5.58, 6.51], "O71": [9.27, 4.79, 9.7], "O72": [5.53, 1.36, 6.53], "O73": [7.46, 6.49, 10.33], "O74": [6.57, 6.74, 5.83], "O75": [0.21, 9.23, 12.29], "O76": [4.31, 1.01, 9.34], "O78": [2.53, 3.6, 4.64], "O81": [3.97, 2.9, 7.2], "O84": [9.3, 8.01, 6.6], "O85": [5.66, 2.67, 4.61], "O86": [8.67, 9.1, 2.02], "O88": [7.35, 9.46, 6.69], "O91": [9.84, 7.32, 9.42], "O92": [1.62, 7.98, 2.81], "O93": [0.52, 6.88, 7.21], "O94": [9.25, 2.57, 10.89], "O95": [2.76, 4.57, 9.02], "O96": [6.81, 3.3, 7.12], "O97": [5.18, 5.65, 8.25], "O98": [4.78, 7.28, 3.8], "Si99": [5.81, 0.28, 9.55], "Si100": [5.35, 3.04, 6.24], "Si106": [9.52, 11.01, 9.36], "Si107": [6.22, 6.77, 11.32], "Si109": [2.0, 5.03, 5.13], "Si111": [4.48, 4.11, 0.67], "N113": [7.98, 6.09, 7.78]}}, {"charge": "−2", "unpaired_electrons": 1, "carriers": "on or beside the defect", "lowest_of_the_charges_tried_at_fermi_levels": "above 3.34 eV", "formation_energy_in_hse06_ev": 9.91, "formation_energy_in_r2scan_ev": 7.86, "correction_included_in_hse06_ev": 0.64, "bonds_of_the_added_N": "Si at 1.72, Al at 1.87, Al at 1.91 Å", "atoms_with_most_spin": [{"atom": "N113", "spin": 0.79}, {"atom": "O46", "spin": 0.11, "from_the_added_atom_angstrom": 2.6, "bonds": "Al at 1.72, Al at 1.73 Å"}], "other_minima": [{"uncorrected_energy_over_this_in_hse06_ev": 2.94, "unpaired_electrons": 1, "carriers": "some trapped elsewhere in the film"}], "unpaired_electrons_tried_in_either_method": [1], "starts": {"HSE06": 2, "r²SCAN": 24}, "largest_force_ev_per_angstrom": 0.026, "relaxed_positions_of_atoms_that_moved_over_0.15_angstrom": {"Al2": [7.44, 1.41, 7.28], "Al3": [3.8, 1.74, 10.96], "Al5": [1.12, 10.86, 7.11], "Al9": [7.31, 7.73, 7.08], "Al16": [3.21, 7.87, 3.94], "Al18": [7.27, 5.04, 6.64], "Al20": [0.77, 6.46, 3.35], "Al23": [-0.67, 6.31, 5.83], "Al24": [4.51, 9.87, 12.19], "Al25": [3.83, 1.21, 7.5], "O29": [10.17, 7.22, 4.08], "O30": [5.6, 4.73, 6.05], "O31": [5.62, 8.16, 7.87], "O32": [2.98, 9.11, 12.36], "O33": [4.69, 3.1, 11.47], "O34": [6.4, 10.98, 8.48], "O35": [3.45, 9.8, 3.79], "O37": [5.04, 7.4, 10.32], "O39": [1.06, 9.15, 7.6], "O40": [0.57, 5.27, 4.89], "O41": [5.31, 10.33, 5.5], "O43": [1.52, 10.48, 2.27], "O44": [3.03, 5.05, 11.7], "O45": [6.32, 7.61, 0.87], "O46": [8.89, 5.13, 6.05], "O49": [4.08, 0.18, 0.6], "O50": [7.86, 0.95, 5.53], "O51": [2.2, 2.27, 10.49], "O53": [0.32, 0.28, 9.27], "O54": [9.44, 9.59, 8.43], "O55": [9.14, 9.84, 4.71], "O57": [3.12, 7.55, 8.49], "O60": [5.72, 5.11, 0.41], "O61": [5.49, 10.09, 10.79], "O62": [2.02, 1.21, 7.6], "O64": [0.08, 3.09, 9.09], "O65": [5.51, 9.63, 2.08], "O66": [0.38, 5.47, 1.97], "O67": [2.55, 6.14, 3.9], "O69": [1.79, 3.14, 1.91], "O71": [9.08, 4.77, 9.82], "O72": [5.48, 1.42, 6.5], "O73": [7.61, 6.72, 10.7], "O74": [6.79, 6.81, 5.72], "O75": [0.29, 9.23, 12.26], "O78": [2.69, 3.6, 4.61], "O81": [4.09, 3.07, 7.2], "O82": [3.88, 10.46, 7.44], "O83": [6.59, 5.4, 3.5], "O85": [5.72, 2.72, 4.6], "O86": [8.72, 9.08, 1.96], "O88": [7.34, 9.45, 6.77], "O91": [9.9, 7.19, 9.4], "O92": [1.66, 7.99, 2.83], "O93": [0.52, 6.81, 7.09], "O94": [9.2, 2.55, 10.99], "O95": [2.42, 4.45, 8.94], "O96": [7.03, 3.15, 7.11], "O97": [4.92, 5.64, 8.44], "O98": [4.87, 7.4, 3.85], "Si99": [5.78, 0.34, 9.52], "Si100": [5.52, 3.14, 6.28], "Si101": [4.63, 7.17, 8.77], "Si102": [6.28, 6.8, 4.2], "Si107": [6.15, 6.87, 11.36], "Si109": [2.19, 5.05, 5.06], "N113": [7.65, 6.21, 8.11]}}], "notes_on_the_results": {"warnings": ["HSE06 often shares a hole between two O in silica, as at five of our six sites of Al there, where spin resonance finds it on one."]}}